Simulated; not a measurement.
{"formula": "CH3NH3SnCl3", "space_group": "Pm", "property": "electric field gradients and quadrupole couplings", "method": {"name": "r²SCAN+rVV10", "program": "dft", "known_error": "In our tests on 74 crystals, 83 quadrupole couplings of various elements lay typically 10% from the measured ones, and within 25% four times in five, though small ones can be far off."}, "notes": ["The gradients are for atoms at rest. Vzz is the tensor's principal value of largest size. A coupling is the size of eQVzz/h, for the isotope's tabulated quadrupole moment Q (Stone, IAEA, INDC(NDS)-0833, 2021). A site's number counts its element's sites in the structure's order.", "Spin–orbit coupling is left out, which can move the gradients at and beside Sn. In our tests it moved some heavy elements' by next to nothing, and Bi's in Bi₂Se₃ by over half.", "Our tests had no ²H, and no ¹⁴N in a molecule. Where water or a CH₃, NH₃ or NH₄ group turns, a measured coupling is an average, and can be far smaller.", "The remaining notes are on the crystal's structure and ground state.", "The gap in r²SCAN+rVV10 is typically 20 to 30% too narrow, by our tests.", "With spin–orbit coupling a gap in r²SCAN+rVV10 is usually too narrow, so it needn't be nearer the real one than the gap without."], "caution": "The crystal's structure or ground state is in some doubt; see the notes after the results.", "structure": {"cell": {"a": 5.713, "b": 5.508, "c": 5.721, "beta": 98.62}, "sites": [["N", "1a", 0, 0, 0], ["H", "1a", -0.0405, 0, 0.8197], ["H", "1a", 0.8418, 0, 0.3081], ["H", "2c", 0.1023, 0.1515, 0.0473], ["H", "2c", 0.6823, 0.1624, 1.0657], ["Sn", "1b", 0.364, 0.5, 0.6018], ["C", "1a", 0.785, 0, 0.1182], ["Cl", "1a", 0.3388, 0, 0.5656], ["Cl", "1b", 0.3052, 0.5, 0.144], ["Cl", "1b", 0.9148, 0.5, 0.5916]], "relaxed_in": "r²SCAN+rVV10", "starting_structure": "a calculated one from the Materials Project"}, "values": {"sites": {"N": {"Vzz_1e21_V_per_m2": 1.46, "asymmetry": 0.51, "isotope": "14N", "quadrupole_coupling_size_MHz": 0.72, "highest_NQR_line_MHz": 0.632}, "H1": {"Vzz_1e21_V_per_m2": 3.22, "asymmetry": 0.02, "isotope": "2H", "quadrupole_coupling_size_MHz": 0.223, "highest_NQR_line_MHz": 0.168}, "H2": {"Vzz_1e21_V_per_m2": 2.77, "asymmetry": 0.08, "isotope": "2H", "quadrupole_coupling_size_MHz": 0.191, "highest_NQR_line_MHz": 0.147}, "H3": {"Vzz_1e21_V_per_m2": 2.84, "asymmetry": 0.03, "isotope": "2H", "quadrupole_coupling_size_MHz": 0.196, "highest_NQR_line_MHz": 0.149}, "H4": {"Vzz_1e21_V_per_m2": 2.76, "asymmetry": 0.09, "isotope": "2H", "quadrupole_coupling_size_MHz": 0.191, "highest_NQR_line_MHz": 0.147}, "Sn": {"Vzz_1e21_V_per_m2": -10.3, "asymmetry": 0.14}, "C": {"Vzz_1e21_V_per_m2": 4.4, "asymmetry": 0.05}, "Cl1": {"Vzz_1e21_V_per_m2": 10.6, "asymmetry": 0.06, "Vzz_axis": "along b (towards a neighbouring Sn)", "isotope": "35Cl", "quadrupole_coupling_size_MHz": 21.0, "highest_NQR_line_MHz": 10.5}, "Cl2": {"Vzz_1e21_V_per_m2": 9.62, "asymmetry": 0.32, "Vzz_axis": "at 77° to the line to its nearest atom, an H", "isotope": "35Cl", "quadrupole_coupling_size_MHz": 19.0, "highest_NQR_line_MHz": 9.67}, "Cl3": {"Vzz_1e21_V_per_m2": 11.7, "asymmetry": 0.12, "Vzz_axis": "along a (towards a neighbouring Sn)", "isotope": "35Cl", "quadrupole_coupling_size_MHz": 23.2, "highest_NQR_line_MHz": 11.6}}}, "ground_state": {"method": "r²SCAN+rVV10", "program": "dft", "energy_above_hull_meV_per_atom": 44, "magnetic_order": "none"}, "notes_on_the_results": {"notes": ["By Löwdin's projections, Cl1's p orbital along the axis of Vzz holds 1.68 electrons, and the two across it 1.94 each on average; Cl2's p orbital along the axis of Vzz holds 1.69 electrons, and the two across it 1.91 each on average; Cl3's p orbital along the axis of Vzz holds 1.67 electrons, and the two across it 1.94 each on average. These counts move charge from anions to cations, so they compare only between sites with like neighbours, and to about 0.03 electron. In our tests such counts followed large changes of a gradient, but not always those of about 10%.", "The remaining notes are on the crystal's structure and ground state.", "The crystal's relaxation moved far from the starting structure."]}, "run_times": {"this_property": ["r²SCAN+rVV10 single point with electric field gradients (12 atoms, 200 k-points): 9 s on 16 vCPUs (Intel Xeon).", "r²SCAN+rVV10 single point (12 atoms, 200 k-points): 11 s on 16 vCPUs (Intel Xeon).", "Together these used 5.3 vCPU-minutes."]}}